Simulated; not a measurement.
{"formula": "Ca3Ni2Ga4", "space_group": "C2/m", "property": "Bader charges", "method": {"name": "r²SCAN, with Bader's analysis of the density", "program": "our DFT code", "known_error": "In our tests on over 100 crystals, our DFT code's and VASP's mean charges of an element differed by 0.01 e in the median, and by about 0.3 e at most, in perchlorates, where our DFT code's match a calculation with all the electrons."}, "notes": ["Sites are numbered by element in the order of the structure's list, and are given only where an element's atoms differ by 0.05 e or more.", "A Bader charge is not an oxidation state: in a salt it's usually smaller, and in an alloy it also counts how the atoms share the space.", "Our own script averages the atoms' charges, and gives any maximum of the density on a bond between two like atoms of a non-metal or metalloid to those atoms.", "Electrons between the atoms, as in an electride, count as an atom's unless the density has a maximum there."], "structure": {"cell": {"a": 10.788, "b": 4.265, "c": 8.178, "beta": 103.88}, "sites": [["Ca", "2a", 0, 0, 0], ["Ca", "4i", 0.3885, 0, 0.308], ["Ni", "4i", 0.3053, 0, 0.6363], ["Ga", "4i", 0.1167, 0, 0.4108], ["Ga", "4i", 0.2751, 0, 0.918]], "relaxed_in": "r²SCAN", "starting_structure": "a calculated one from the Alexandria database"}, "values": {"mean_charges_e": {"Ca": 1.36, "Ni": -0.72, "Ga": -0.66}, "charges_of_unlike_sites_e": {"Ga1": -0.46, "Ga2": -0.86}, "mean_basin_volumes_Å3": {"Ca": 14.5, "Ni": 18.9, "Ga": 25.3}}, "ground_state": {"method": "r²SCAN", "program": "our DFT code", "energy_above_hull_meV_per_atom": 49, "magnetic_order": "none"}, "run_times": {"this_property": ["Our DFT code, r²SCAN single point with Bader charges (9 atoms, 480 k-points): 16 s on 16 vCPUs (AMD EPYC)."]}}